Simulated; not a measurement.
{"formula": "Ag2BiF6", "space_group": "Pmn2_1", "property": "band gap", "method": {"name": "HSE06, without phonons or spin–orbit coupling", "program": "dft", "known_error": "In our tests HSE06 and r²SCAN disagreed on which magnets are half-metals, as on Co₂MnSi and Co₂FeSi, and we have no test of one spin's gap against measurement."}, "notes": ["HSE06 exaggerates a metal's splitting of the spins, and can make a half-metal of one that really has no such gap, or no moments.", "The calculation keeps the crystal's symmetry, so it could miss a gap that needs orbitals or charges to order, or atoms to pair.", "The remaining notes are on the crystal's structure and ground state.", "Without a U, r²SCAN can turn an insulating oxide or halide with moments into a metal.", "r²SCAN can give a metal moments that are too large, or that the real one lacks, and can choose the wrong order."], "values": {"band_gap_eV": 0.0, "gap_of_one_spin_eV": 5.31, "sizes_of_the_largest_moments_within_atomic_spheres_μB": {"Ag": 0.34}}, "structure": {"cell": {"a": 11.556, "b": 5.563, "c": 4.252}, "sites": [["Ag", "4b", 0.1709, 0.2333, 0], ["Bi", "2a", 0, 0.721, 0.4433], ["F", "2a", 0, 0.397, 0.1005], ["F", "2a", 0, 0.8909, 0.9265], ["F", "4b", 0.1525, 0.4958, 0.5962], ["F", "4b", 0.167, 0.9709, 0.3962]], "relaxed_in": "r²SCAN", "starting_structure": "a calculated one from the Alexandria database"}, "ground_state": {"method": "r²SCAN", "program": "dft", "energy_above_hull_meV_per_atom": 31, "band_gap_eV": 0.0, "band_gap_with_spin_orbit_eV": 0.0, "magnetic_order": "ferromagnetic"}, "notes_on_the_results": {"notes": ["The bands touch, cross or nearly do, so any gap is under 0.05 eV.", "The band edges aren't followed once the gap has closed, so how far the bands overlap or have crossed is unknown.", "It is a half-metal in HSE06: the majority spin has a gap of 5.31 eV, with the Fermi level about 1.1 eV above the gap's lower edge.", "In r²SCAN it is a half-metal too.", "The remaining notes are on the crystal's structure and ground state.", "The crystal's relaxation began in space group P4_2/mnm with 18 atoms in the primitive cell, and didn't keep that symmetry."]}, "run_times": {"this_property": ["HSE06 single point with band energies (18 atoms, 64 k-points, bands at 6 k-points, spin-polarised): 7.8 min on 16 vCPUs (AMD EPYC).", "HSE06 single point with band energies (18 atoms, 64 k-points, bands at 6 k-points, spin-polarised): 7.4 min on 32 vCPUs (AMD EPYC).", "PBEsol+U single point, 2 runs (18 atoms, 8 k-points, spin-polarised): 12 s each on 4 vCPUs (AMD EPYC).", "PBEsol+U search for the lowest filling of the orbitals (18 atoms, 8 k-points, spin-polarised, light settings): 46 s on 4 vCPUs (AMD EPYC).", "Together these used 6.1 vCPU-hours."]}}